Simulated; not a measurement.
{"formula": "Sc3In", "space_group": "Pm-3m", "property": "orbital make-up of the electronic states", "method": {"name": "r²SCAN, with Löwdin's projections of the states", "program": "our DFT code", "known_error": "In our tests on 61 crystals, our DFT code and VASP agreed within 0.05 eV on a centre and 1 point on a share nine times in ten, but another choice of orbitals often changes a share by 10 to 60% of itself, and typically moves a centre by 0.1 eV, or by 0.3 for an early metal's d and 0.7 for a metal's p."}, "notes": ["Our DFT code projects the states on free atoms' orbitals, made orthogonal by Löwdin's method, and our own script averages over energy, so counts and shares are approximate.", "A shell's centre is the mean energy of the middle 80% of its filled states, over all its element's atoms, and its marks are the means around their 10% and 90% points. Its count includes its share of the bonds, so a formally empty shell has one too.", "Energies are from the Fermi level, and states are counted down to −17 eV. A shell may have gaps between its marks, so its centre is a mean and needn't be a level. Weight in a distant band can pull a mark far out, and the centre too.", "Densities of states are of both spins, and are converged to about 5%, except beside narrow peaks and in dips. Those at the Fermi level are averaged over about 0.1 eV, so beside a steep edge they take in its tail.", "The rest of the states lies in shells that aren't named, such as most elements' outer s, or in no orbital, as between the atoms. Most metals' empty p shells aren't projected on, so their neighbours' counts and shares take in part of that weight.", "The d shell of Sc is wide enough to take in part of the neighbours' states, so its weight in the filled states and at the Fermi level can be too high.", "These states are calculated without spin–orbit coupling, which would split In 5p.", "The remaining notes are on the crystal's structure and ground state.", "A real form can lie above another if it is made at high pressure or temperature. DFT can also misrank two forms, as r²SCAN puts rutile above anatase, and hcp Co above bcc.", "r²SCAN can give a metal moments that are too large, or that the real one lacks, and can choose the wrong order."], "structure": {"cell": {"a": 4.525}, "sites": [["Sc", "3c", 0, 0.5, 0.5], ["In", "1a", 0, 0, 0]], "relaxed_in": "r²SCAN", "starting_structure": "a calculated one from the Materials Project"}, "values": {"filled_shells": {"Sc 3d": {"electrons_per_atom": 1.8, "centre_eV": -1.05, "lower_mark_eV": -3.2, "upper_mark_eV": -0.2}, "In 5s": {"electrons_per_atom": 1.3, "centre_eV": -5.89, "lower_mark_eV": -6.8, "upper_mark_eV": -3.6}, "In 5p": {"electrons_per_atom": 2.9, "centre_eV": -1.91, "lower_mark_eV": -3.6, "upper_mark_eV": -0.8}}, "states_at_the_fermi_level_per_eV_per_atom": 0.6, "mean_states_per_eV_per_atom_in_ranges_from_the_fermi_level": {"−1.5 to 0 eV": 1.01, "−0.3 to 0 eV": 0.93, "0 to 0.3 eV": 0.7, "0 to 1.5 eV": 1.11}, "shares_at_the_fermi_level_percent": {"Sc 3d": 84, "In 5p": 6, "the rest": 10}, "states_at_the_fermi_level_per_eV_per_atom_of_its_element": {"Sc 3d": 0.67, "In 5s": 0.003, "In 5p": 0.15}}, "ground_state": {"method": "r²SCAN", "program": "our DFT code", "energy_above_hull_meV_per_atom": 17, "magnetic_order": "ferromagnetic"}, "notes_on_the_results": {"notes": ["Within 1.5 eV of the Fermi level the density of states, per eV and atom and averaged over about 0.1 eV, is highest (2.04) at +0.95 eV. It stays above half of that from +0.53 to +1.18 eV. Within 1.5 eV of the Fermi level it is lowest (0.60) at the lower end of that range.", "The remaining notes are on the crystal's structure and ground state.", "The crystal lies 17 meV per atom above another structure of this formula, a measured one (COD 2310365) in space group P6_3/mmc."]}, "run_times": {"this_property": ["Our DFT code, r²SCAN single point with density of states (4 atoms, 8×8×8 k-mesh, 15×15×15 k-mesh for the density of states, spin-polarised): 25 s on 4 vCPUs (AMD EPYC)."]}}